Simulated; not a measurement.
{"formula": "TeO2", "space_group": "P4_12_12", "property": "Raman spectrum", "method": {"name": "harmonic modes at Γ, from force constants, Born charges and Raman tensors by perturbation theory in r²SCAN, with Placzek's formula for a powder's areas at 532 nm and 300 K, off resonance", "program": "The DFT code, with our own scripts for the modes, their symmetries and their areas", "known_error": "In our tests on 40 insulators, half of 110 measured Raman lines were met within 1.4%, and nine in ten within 7%; the line of largest area was the one that is measured strongest in 8 of 10 crystals (whose spectra we took from memory), and no efficiency was set against a measured one."}, "notes": ["Strongest means of largest area. Widths aren't calculated, and a narrow line may stand taller.", "Stability away from Γ wasn't calculated.", "The values leave out spin–orbit coupling.", "The remaining notes are on the crystal's structure and ground state.", "The gap in r²SCAN is typically 20 to 30% too narrow, by our tests."], "structure": {"cell": {"a": 4.845, "c": 7.7}, "sites": [["Te", "4a", 0.0299, 0.0299, 0], ["O", "8b", 0.1392, 0.2618, 0.1841]], "relaxed_in": "r²SCAN", "starting_structure": "a measured one from the Crystallography Open Database"}, "values": {"lines_allowed_by_symmetry": 21, "strongest_line_cm-1": 641, "strongest_line_percent_of_area": 29, "strongest_line_efficiency_1e-9_per_cm_per_sr": 1300, "total_efficiency_1e-9_per_cm_per_sr": 4700, "lines": [{"frequency_cm-1": 57, "symmetry": "B1", "area_percent_of_strongest": 23, "kinetic_energy_and_motion": "Te 53%, O 47%"}, {"frequency_cm-1": 116, "symmetry": "E", "area_percent_of_strongest": 79, "kinetic_energy_and_motion": "O 67%, Te 33%"}, {"frequency_cm-1": 148, "symmetry": "A1", "area_percent_of_strongest": 74, "kinetic_energy_and_motion": "Te 72%, O 28%"}, {"frequency_cm-1": 155, "symmetry": "B2", "area_percent_of_strongest": 20, "kinetic_energy_and_motion": "Te 94%"}, {"frequency_cm-1": 173, "symmetry": "E", "area_percent_of_strongest": 5, "kinetic_energy_and_motion": "Te 62%, O 38%"}, {"frequency_cm-1": 376, "symmetry": "A1", "area_percent_of_strongest": 19, "kinetic_energy_and_motion": "O 100%"}, {"frequency_cm-1": 586, "symmetry": "B1", "area_percent_of_strongest": 5, "kinetic_energy_and_motion": "O 89%; stretches Te–O"}, {"frequency_cm-1": 641, "symmetry": "A1", "area_percent_of_strongest": 100, "kinetic_energy_and_motion": "O 94%; stretches Te–O"}, {"frequency_cm-1": 779, "symmetry": "B2", "area_percent_of_strongest": 2, "kinetic_energy_and_motion": "O 95%; stretches Te–O"}], "other_lines_cm-1": [130, 178, 212, 213, 228, 285, 295, 327, 332, 400, 634, 761], "optical_modes_by_where_symmetry_allows_them": {"Raman": "4A1 + 5B1 + 4B2", "infrared": "4A2", "Raman and infrared": "8E"}, "mean_electronic_permittivity": 5.01}, "measured": ["The measured highest Raman-active phonon that isn't an LO mode is 786 cm⁻¹, at 85 K, by Raman scattering, on a single crystal (quoted by Ceriotti et al., arXiv:0803.4056, 2008).", "A measured frequency includes anharmonicity, which a harmonic one leaves out, and a mode that the measurement doesn't see can lie higher.", "Measured: electronic permittivity 5.38 (alpha, tetragonal paratellurite, single crystal, along c, 300 K, FT-IR reflectance)."], "ground_state": {"method": "r²SCAN", "program": "dft", "energy_above_hull_meV_per_atom": 0, "magnetic_order": "none"}, "notes_on_the_results": {"notes": ["Of the 21 lines, 9 are described in full. What is described has about 94% of the area, and takes in the 8 strongest.", "This crystal's measured lines, matched by symmetry and order, are as quoted by Ceriotti et al. (arXiv:0803.4056; at 85 K).", "Polar modes are given at their transverse frequencies, with only the Raman area that is scattered near those. Their longitudinal and oblique waves scatter at other frequencies, up to 800 cm⁻¹, and are left out of the lines, the total and the shares."]}, "run_times": {"this_property": ["r²SCAN DFPT Γ-point phonons, permittivity and Born charges with their ground state (12 atoms, 75 k-points, 144-point k-mesh for the field's response in a reduced basis): 4.7 min on 16 vCPUs (Intel Xeon).", "r²SCAN DFPT Raman tensors and χ⁽²⁾ with their ground state (12 atoms, 32 k-points, 144-point k-mesh for the field's response in a reduced basis): 2.7 min on 16 vCPUs (AMD EPYC).", "Together these used 2.0 vCPU-hours."]}}